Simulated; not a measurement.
{"material": "amorphous Al₅₆Zr₃₉Hf₅ oxide", "nominal_atomic_percent": {"Al": 20.59, "Hf": 1.84, "O": 63.24, "Zr": 14.34}, "how_its_cells_were_made": "The learned potential PET-MAD-S 1.6 cooled 6 melts of about 99 atoms (starting temperature 3400 to 4000 K) at 75 to 87 K/ps, with its pressure corrected to DFT's, to 45% of their starting temperature, and then to 300 K in a few ps. VASP, in r²SCAN+rVV10 without spin, then relaxed each glass's atoms and volume at 0 K. Springs kept the hot anions from pairing. So fast a quench leaves more disorder than a real glass has, and the composition may really crystallise or unmix.", "cells": 6, "density": {"method": "The volume that VASP's r²SCAN+rVV10 gave after the learned potential's quench.", "known_error": "It was 4% from the measured density (root mean square) in 45 oxide glasses and dense films.", "g_per_cm3": 4.53}, "thermal_conductivity": {"method": "Calculated by the harmonic theory of Allen and Feldman, in r²SCAN+rVV10 without spin, by our plane-wave PAW DFT code. That relaxed each cell's atoms again at its volume, to 0.003 eV/Å, and found its force constants by perturbation theory, at 500 eV and Γ. They were interpolated to 4×4×4 wavevectors, with the long-ranged forces of the Born charges. A mode's diffusivity sums its couplings to the others by the heat flux, and we gave that sum's delta function a Gaussian's standard deviation of 1.3 to 1.4 meV, which is four spacings of the lower half of the modes. The modes have Bose–Einstein statistics, and the structure is frozen at every temperature. Anharmonicity, the long free paths of sound waves, any electrons' heat and a film's interfaces are left out.", "known_error": "It usually reads low, and it failed its check on films. For about 55 bulk oxide glasses at room temperature, it gave a median 0.8 of the measured value, and 0.65 to 1.1 for eight in ten. About a quarter of those were measured as diffusivities, which we multiplied by our own heat capacities. For 19 oxide and nitride films the median was 0.8 too, but that range was 0.5 to 1.6, and it predicted the changes between one laboratory's films no better than assuming none. In–Zn and In–Ga–Zn oxides read 0.45 to 0.75, and no oxide of Hf or Zr could be checked. Other temperatures are nearly unchecked, and the cold values can be much lower still, as Si₃N₄'s was at 100 K.", "numerical_tests": "In tests on three to fourteen oxide cells each, other k-points, a higher cutoff or HSE06 moved the value at 300 K by under 2%. Twice the atoms moved Al₂O₃'s by 2%, and SiO₂'s by −1 ± 8%. VASP's force constants, with our own sum, agreed within 3% in two cells.", "at_300_k_w_per_m_k": 1.06, "its_standard_error_over_the_cells": 0.03, "by_cell_at_300_k_w_per_m_k": {"1": 1.03, "2": 1.03, "3": 1.09, "4": 1.19, "5": 1.02, "6": 0.969}, "thermal_diffusivity_at_300_k_mm2_per_s": 0.429, "by_temperature_w_per_m_k": {"100 K": 0.442, "150 K": 0.665, "200 K": 0.836, "250 K": 0.963, "300 K": 1.06, "400 K": 1.17, "500 K": 1.24, "600 K": 1.28}}, "minimum_thermal_conductivity": {"method": "Cahill and Pohl's formula, for comparison, with the speeds of sound from Voigt's averages of VASP's r²SCAN+rVV10 elastic constants. For those a learned potential proposed how the ions follow a strain.", "known_error": "For about 75 oxides and nitrides, the value at 300 K was a median 1.0 times the measured one, and 0.7 to 1.6 for eight in ten. Such cells' Young's moduli average about a fifth under the measured ones, so the speeds are probably a tenth low.", "longitudinal_and_transverse_speeds_km_per_s": [6.48, 3.5], "at_300_k_w_per_m_k": 1.2, "at_high_temperature_w_per_m_k": 1.5}, "thermodynamics": {"method": "Our harmonic sums over the same r²SCAN+rVV10 modes of our DFT code, at constant volume.", "known_error": "They weren't checked against measurements. They leave out anharmonicity, expansion, the glass transition and the configurational entropy.", "heat_capacity_j_per_g_k": {"100 K": 0.181, "150 K": 0.301, "200 K": 0.402, "250 K": 0.482, "300 K": 0.542, "400 K": 0.623, "500 K": 0.67, "600 K": 0.699}, "vibrational_entropy_at_300_k_j_per_k_and_mole_of_atoms": 15.8, "zero_point_energy_mev_per_atom": 80.2}, "vibrations": {"method": "Our sums over the same harmonic r²SCAN+rVV10 modes and Allen–Feldman diffusivities of our DFT code, with the cells pooled. A participation ratio is 1 where all atoms share a mode's energy equally.", "known_error": "They weren't checked against measurements. In four cells of various glasses, VASP's wavenumbers agreed within about 5 cm⁻¹ (root mean square). So small a cell describes the lowest band poorly, and overstates a localised mode's participation ratio.", "columns": ["per cent of the modes", "their mean diffusivity in mm²/s", "per cent of the conductivity at 300 K", "their mean participation ratio at Γ", "per cent of the infrared intensity at Γ, by the Born charges of every cell"], "by_wavenumber_per_cm": {"0 to 100": [4.4, 0.834, 12.1, 0.2, 0.5], "100 to 200": [13.7, 0.527, 23.1, 0.33, 3.5], "200 to 300": [16.0, 0.446, 21.2, 0.44, 9.8], "300 to 400": [14.8, 0.394, 15.5, 0.47, 15.8], "400 to 500": [14.2, 0.363, 11.9, 0.41, 19.2], "500 to 600": [12.0, 0.321, 7.5, 0.38, 20.4], "600 to 700": [9.4, 0.296, 4.4, 0.32, 13.5], "700 to 800": [7.8, 0.272, 2.7, 0.25, 8.6], "800 to 900": [5.8, 0.225, 1.3, 0.16, 6.2], "900 to 1000": [1.7, 0.179, 0.2, 0.07, 2.1], "1000 to 1100": [0.1, 0.012, 0.0, 0.02, 0.2]}}, "dielectric_response": {"method": "Perturbation theory in r²SCAN+rVV10 by our DFT code, on a shifted 2×2×2 mesh, with the ions' part from the harmonic modes at Γ. One soft mode can dominate that part in a cell, so these are medians over every cell.", "known_error": "These weren't themselves checked against measurements. In 356 oxide cells both constants were a median 2% above those of a method in VASP, whose static constant erred by about 25% against measured oxides. That one was 1.6 to 1.8 times too high for five of nine films with much La or Zr, and only 0.4 to 0.6 of the four highest measured constants, those of Nb₂O₅, SrTa₂O₆, LaLuO₃ and a bismuth borate.", "electronic_dielectric_constant": 3.64, "static_dielectric_constant": 13.9, "mean_born_charges_e": {"Al": 2.91, "Hf": 4.91, "O": -2.19, "Zr": 4.8}}, "run_times": ["r²SCAN+rVV10 relaxation, perturbation theory with a field and Allen–Feldman sums in our DFT code, 6 runs (98 to 103 atoms): 412 to 588 s each on 16 vCPUs (AMD EPYC)."]}